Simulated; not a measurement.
{"formula": "LaGaOS2", "space_group": "Pca2_1", "property": "large polarons", "method": {"name": "r²SCAN, by Fröhlich's model and Feynman's solution of it, from the band masses, the Born charges and the vibrations at Γ", "program": "dft", "known_error": "In our tests on six simple semiconductors and halides, the electrons' coupling lay within 20% of the value that follows from measurements in five (listed by Devreese, arXiv:cond-mat/0004497) and was half of it in CuCl (whose measured phonon we took from memory), and holes, edges of d or f bands and compounds of Pb, Bi or Po weren't tested."}, "notes": ["Masses are in electron masses, at the polar phonons' energy from each band edge, and α is the Fröhlich coupling. The model leaves out short-range forces, which can trap a carrier whatever its α.", "The remaining notes are on the crystal's structure and ground state.", "The gap in r²SCAN is typically 20 to 30% too narrow, by our tests."], "caution": "The crystal's structure or ground state is in some doubt; see the notes after the results.", "structure": {"cell": {"a": 5.909, "b": 11.695, "c": 5.845}, "sites": [["La", "4a", 0.0011, 0.103, 0], ["Ga", "4a", 0.0758, 0.4009, 0.4155], ["O", "4a", 0.2495, 0.9991, 0.2479], ["S", "4a", 0.0091, 0.7745, 0.0024], ["S", "4a", 0.048, 0.4197, 0.0204]], "relaxed_in": "r²SCAN", "starting_structure": "a guess, made by putting other elements into another crystal's structure, and relaxing or resizing it with learned potentials"}, "values": {"electron_frohlich_coupling": 2.67, "electron_polaron_binding_meV": 116, "electron_polaron_mass_m_e": 2.7, "hole_frohlich_coupling": 2.26, "hole_polaron_binding_meV": 98, "hole_polaron_mass_m_e": 1.9, "mean_longitudinal_polar_phonon_meV": 42}, "ground_state": {"method": "r²SCAN", "program": "dft", "energy_above_hull_meV_per_atom": 0, "magnetic_order": "none"}, "notes_on_the_results": {"notes": ["ε∞ is 5.41 and ε₀ is 14.5, and 1/ε∞ − 1/ε₀, as a mean over directions, is 0.116. The longitudinal polar modes that screen most lie between 21 and 62 meV. One mean stands for them only roughly.", "Electrons, at Γ: the conductivity mass is 1.5, and α uses ⟨√m⟩² = 1.6. Summed over the polar modes, α is 2.67, and with a mean phonon of 42 meV the length √(ħ/2mω) is 7.6 Å. The polaron is bound by 116 meV, and its mass is 2.7.", "Holes, at Γ: the conductivity mass is 1.2, and α uses ⟨√m⟩² = 1.1, over 2 bands. Summed over the polar modes, α is 2.26, and with a mean phonon of 42 meV the length √(ħ/2mω) is 9.1 Å. The polaron is bound by 97.7 meV, and its mass is 1.9. The bands' mixing, which is left out, would make the polaron heavier. By direction and band, the masses run from about 0.32 to 2.0 or more, so one mass stands for them only roughly.", "The remaining notes are on the crystal's structure and ground state.", "Learned potentials relaxed some other structures of this formula and put them higher, and DFT didn't calculate them, so one may still be lower."]}, "run_times": {"this_property": ["r²SCAN DFPT Γ-point phonons, permittivity and Born charges with their ground state (20 atoms, 48 k-points, further k-points of its own for the field's response): 2.2 min on 16 vCPUs (Intel Xeon).", "r²SCAN single point with band energies (20 atoms, 24 k-points, bands at 56 k-points): 23 s on 16 vCPUs (Intel Xeon).", "Together these used 42 vCPU-minutes."]}}